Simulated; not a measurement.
{"formula": "PbI2", "space_group": "P6_3mc", "property": "band gap", "method": {"name": "HSE06, without phonons or spin–orbit coupling, but for the values that name the coupling", "program": "dft", "known_error": "In our tests on ten halides of Tl or Pb, HSE06 without spin–orbit coupling missed the measured gap by 0.3 eV on average, either way."}, "notes": ["The change that spin–orbit coupling makes to the gap is from HSE06 made self-consistent with it.", "In our tests on five halides of Tl or Pb, HSE06's gap with the coupling was 0.4 to 1.0 eV narrower than the measured one."], "values": {"band_gap_eV": 2.94, "gap_type": "direct", "valence_top_at": "Γ", "conduction_bottom_at": "Γ", "least_direct_gap_eV": 2.94, "band_gap_with_spin_orbit_eV": 2.05, "least_direct_gap_with_spin_orbit_eV": 2.05}, "measured": ["Measured: band gap 2.54 eV (4-layer polytype, 1.5 K).", "Measured: band gap 2.56 eV (4-layer polytype, 4.2 K)."], "structure": {"cell": {"a": 4.561, "c": 28.228}, "sites": [["Pb", "2b", "1/3", "2/3", 0], ["Pb", "2b", "1/3", "2/3", 0.2498], ["I", "2a", 0, 0, 0.0667], ["I", "2a", 0, 0, 0.3164], ["I", "2b", "1/3", "2/3", 0.4334], ["I", "2b", "1/3", "2/3", 0.6831]], "relaxed_in": "r²SCAN+rVV10", "starting_structure": "a calculated one from the Materials Project"}, "ground_state": {"method": "r²SCAN+rVV10", "program": "dft", "energy_above_hull_meV_per_atom": 0, "band_gap_eV": 2.58, "band_gap_with_spin_orbit_eV": 1.73, "magnetic_order": "none"}, "run_times": {"this_property": ["HSE06 single point with band energies (12 atoms, 25 k-points, bands at 4 k-points): 63 s on 16 vCPUs (Intel Xeon).", "HSE06 single point (12 atoms, 16 k-points): 21 s on 16 vCPUs (Intel Xeon).", "HSE06+SOC single point (12 atoms, 16 k-points): 86 s on 32 vCPUs (Intel Xeon).", "Together these used 68 vCPU-minutes."]}}